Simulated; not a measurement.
{"material": "monolayer WSSe (S side down) on Cu(100)", "family": "contacts to monolayer semiconductors", "design": {"channel": "S-down-WSSe", "contact": "Cu", "face": "(100)"}, "system": "monolayer WSSe (S side down) on Cu(100)", "channel": "WSSe (S side down)", "contact": "Cu", "contact_structure": "fcc", "contact_face": "(100)", "method": "One unstrained sheet on a slab of the contact, relaxed in r²SCAN+rVV10 by our DFT code, with 0.1 eV of Gaussian smearing, from a structure that the learned potential PET-MAD had chosen and relaxed. The free sheet's HSE06 band edges, with spin–orbit shifts from r²SCAN in VASP, are placed by the electrostatic potential at the sheet's innermost atoms. The values are the cells' weighted mean.", "check_against_measurements": {"summary": "Against published spectra of 18 monolayers on clean conductors (such as those of Bruix et al.), hole barriers were 0.20 eV off (root mean square, and 0.64 at worst), and the change from one channel to another 0.13 eV off, while three monolayer transistors' electron barriers (Xing et al. and Liu et al.) were 0.16 to 0.63 eV under the calculated ones. The change from one contact to another is much less sure: in those spectra it was 0.23 eV off, no better than predicting no change (0.20), and in devices, mostly of thicker flakes that were calculated as one sheet, it was 0.34 eV off against 0.42, a gain that rests on one laboratory's series, with only 5 of 14 large calculated changes measured at half their size or more. One more measured contact gave no result, as its relaxation didn't settle. A later comparison, with one spectrum each of MoSSe, WSSe, PtTe₂, phosphorene, arsenene and PbI₂ (such as that of Sakano et al.), was worse: their hole barriers were 0.38 eV off (0.73 for phosphorene), and a change of channel 0.41 eV, against 0.73 for predicting none. Beyond those, only the dichalcogenides of Mo and W, PtSe₂, InSe and GaSe were compared. The other properties, the metallic compounds and most of the other contacts weren't.", "properties": {"electron barrier": {"bar": "missed, with an error of 0.23 eV in a change of contact in spectra, against 0.20 for predicting no change, though it met the bar in devices and, over all the spectra, for a change of channel", "least_change_taken_as_resolved": "0.45 eV"}, "hole barrier": {"bar": "missed, with an error of 0.23 eV in a change of contact in spectra, against 0.20 for predicting no change, though it met the bar in devices and, over all the spectra, for a change of channel", "least_change_taken_as_resolved": "0.45 eV"}}, "failed": {"a barrier's change between two contacts, against spectra": "an error in a change of 0.23 eV, against a bar of 0.40 and 0.20 for predicting no change, though it beat that against devices"}}, "limits": "This is an ideal, clean and static contact to an undoped sheet, unlike a metal that is evaporated straight onto one. The free sheet's edges are moved rigidly, which leaves out the contact's screening of the gap and the mixing of their states. Barriers read from transistors can be far lower. Only pure Fe, Co and Ni have spin, and no charge density wave is looked for, though a contact's free top layer can relax into one. The sheet can shift one thin slab's work function by up to about 0.3 eV.", "notes": ["its edges are moved with the potential at its middle, so once carriers enter a band that lies on one side, the barriers can be off by about 0.3 eV"], "caution": "Some of these results are doubtful; see the notes after them.", "definitions": "The electron barrier is the sheet's conduction edge less the Fermi level, and the hole barrier the Fermi level less its valence edge. The spacing is between the two facing planes of atoms. The work of separation parts the two without letting either relax.", "free_sheet": {"structure": "Janus 2H", "lattice_A": [3.233, 3.233], "ionisation_energy_eV": 5.964, "electron_affinity_eV": 4.034}, "values": {"electron_barrier_eV": 0.497, "hole_barrier_eV": 1.433, "work_function_of_slab_underside_eV": 4.672, "vacuum_level_change_on_adding_sheet_eV": -0.797, "rigid_work_of_separation_J_per_m2": 0.948, "spacing_between_outer_planes_A": 2.304}, "cells": [{"contact_thickness": "5 planes", "contact_strains": [0.0049, -0.0054], "area_A2": 126.73, "weight": 0.5, "values": {"electron_barrier_eV": 0.507, "hole_barrier_eV": 1.423, "work_function_of_slab_underside_eV": 4.641, "vacuum_level_change_on_adding_sheet_eV": -0.748, "rigid_work_of_separation_J_per_m2": 0.966, "spacing_between_outer_planes_A": 2.303}, "largest_force_eV_per_A": 0.004, "structure_from_learned_potential": {"cell_A": [[0.0, 5.6, 0.0], [-22.631, 0.0, 0.0], [0.0, 0.0, 26.666]], "symbols": ["W", "S", "Se", "W", "S", "Se", "W", "S", "Se", "W", "S", "Se", "W", "S", "Se", "W", "S", "Se", "W", "S", "Se", "W", "S", "Se", "W", "S", "Se", "W", "S", "Se", "W", "S", "Se", "W", "S", "Se", "W", "S", "Se", "W", "S", "Se", "Cu", "Cu", "Cu", "Cu", "Cu", "Cu", "Cu", "Cu", "Cu", "Cu", "Cu", "Cu", "Cu", "Cu", "Cu", "Cu", "Cu", "Cu", "Cu", "Cu", "Cu", "Cu", "Cu", "Cu", "Cu", "Cu", "Cu", "Cu", "Cu", "Cu", "Cu", "Cu", "Cu", "Cu", "Cu", "Cu", "Cu", "Cu", "Cu", "Cu", "Cu", "Cu", "Cu", "Cu", "Cu", "Cu", "Cu", "Cu", "Cu", "Cu", "Cu", "Cu", "Cu", "Cu", "Cu", "Cu", "Cu", "Cu", "Cu", "Cu", "Cu", "Cu", "Cu", "Cu", "Cu", "Cu", "Cu", "Cu", "Cu", "Cu", "Cu", "Cu", "Cu", "Cu", "Cu", "Cu", "Cu", "Cu", "Cu", "Cu", "Cu", "Cu", "Cu", "Cu", "Cu", "Cu", "Cu", "Cu", "Cu", "Cu", "Cu", "Cu", "Cu", "Cu", "Cu", "Cu", "Cu", "Cu", "Cu", "Cu"], "positions_A": [[-41.548, 5.607, 17.902], [-41.531, 7.472, 16.352], [-41.558, 7.475, 19.59], [-43.172, 8.394, 17.889], [-43.144, 10.247, 16.339], [-43.183, 10.26, 19.577], [-38.311, 5.622, 17.94], [-38.268, 7.491, 16.384], [-38.335, 7.484, 19.636], [-39.922, 8.419, 17.911], [-39.9, 10.307, 16.371], [-39.946, 10.279, 19.61], [-35.089, 5.603, 17.965], [-35.088, 7.476, 16.419], [-35.095, 7.468, 19.662], [-36.701, 8.41, 17.962], [-36.68, 10.271, 16.411], [-36.714, 10.281, 19.652], [-31.882, 5.572, 17.968], [-31.878, 7.431, 16.413], [-31.875, 7.441, 19.661], [-33.485, 8.393, 17.965], [-33.478, 10.267, 16.404], [-33.488, 10.254, 19.666], [-28.657, 5.552, 17.942], [-28.684, 7.424, 16.395], [-28.639, 7.419, 19.637], [-30.271, 8.362, 17.962], [-30.291, 10.22, 16.415], [-30.256, 10.23, 19.655], [-25.427, 5.546, 17.907], [-25.449, 7.399, 16.361], [-25.4, 7.421, 19.594], [-27.045, 8.351, 17.925], [-27.063, 10.205, 16.375], [-27.023, 10.215, 19.622], [-22.167, 5.577, 17.869], [-22.168, 7.46, 16.337], [-22.169, 7.44, 19.566], [-23.798, 8.368, 17.883], [-23.827, 10.235, 16.335], [-23.778, 10.23, 19.576], [-2.214, 4.492, 14.103], [-1.116, 2.231, 14.075], [0.006, -0.006, 14.077], [-4.497, 3.414, 14.097], [-3.37, 1.166, 14.113], [-7.904, 4.49, 14.127], [-6.732, 2.232, 14.123], [-5.629, 0.009, 14.076], [-10.188, 3.369, 14.085], [-9.044, 1.167, 14.128], [-13.61, 4.49, 14.128], [-12.46, 2.208, 14.128], [-11.296, -0.03, 14.113], [-15.858, 3.332, 14.077], [-14.762, 1.125, 14.105], [-19.288, 4.473, 14.097], [-18.14, 2.214, 14.114], [-17.012, 5.536, 14.116], [-21.509, 3.35, 14.077], [-20.368, 1.126, 14.062], [-1.697, 0.56, 12.345], [-0.566, 3.92, 12.345], [-22.065, 1.68, 12.345], [-3.96, 5.04, 12.345], [-2.829, 2.8, 12.345], [-7.355, 0.56, 12.345], [-6.224, 3.92, 12.345], [-5.092, 1.68, 12.345], [-9.618, 5.04, 12.345], [-8.487, 2.8, 12.345], [-13.013, 0.56, 12.345], [-11.881, 3.92, 12.345], [-10.75, 1.68, 12.345], [-15.276, 5.04, 12.345], [-14.144, 2.8, 12.345], [-18.67, 0.56, 12.345], [-17.539, 3.92, 12.345], [-16.407, 1.68, 12.345], [-20.934, 5.04, 12.345], [-19.802, 2.8, 12.345], [-1.132, 2.24, 10.546], [-22.631, 0.0, 10.546], [-21.499, 3.36, 10.546], [-3.395, 1.12, 10.546], [-2.263, 4.48, 10.546], [-6.789, 2.24, 10.546], [-5.658, 0.0, 10.546], [-4.526, 3.36, 10.546], [-9.052, 1.12, 10.546], [-7.921, 4.48, 10.546], [-12.447, 2.24, 10.546], [-11.316, 0.0, 10.546], [-10.184, 3.36, 10.546], [-14.71, 1.12, 10.546], [-13.579, 4.48, 10.546], [-18.105, 2.24, 10.546], [-16.973, 0.0, 10.546], [-15.842, 3.36, 10.546], [-20.368, 1.12, 10.546], [-19.236, 4.48, 10.546], [-0.566, 3.92, 8.738], [-22.065, 1.68, 8.738], [-20.934, 5.04, 8.738], [-2.829, 2.8, 8.738], [-1.697, 0.56, 8.738], [-6.224, 3.92, 8.738], [-5.092, 1.68, 8.738], [-3.96, 5.04, 8.738], [-8.487, 2.8, 8.738], [-7.355, 0.56, 8.738], [-11.881, 3.92, 8.738], [-10.75, 1.68, 8.738], [-9.618, 5.04, 8.738], [-14.144, 2.8, 8.738], [-13.013, 0.56, 8.738], [-17.539, 3.92, 8.738], [-16.407, 1.68, 8.738], [-15.276, 5.04, 8.738], [-19.802, 2.8, 8.738], [-18.67, 0.56, 8.738], [0.0, 0.0, 7.0], [-21.499, 3.36, 7.0], [-20.368, 1.12, 7.0], [-2.263, 4.48, 7.0], [-1.132, 2.24, 7.0], [-5.658, 0.0, 7.0], [-4.526, 3.36, 7.0], [-3.395, 1.12, 7.0], [-7.921, 4.48, 7.0], [-6.789, 2.24, 7.0], [-11.316, 0.0, 7.0], [-10.184, 3.36, 7.0], [-9.052, 1.12, 7.0], [-13.579, 4.48, 7.0], [-12.447, 2.24, 7.0], [-16.973, 0.0, 7.0], [-15.842, 3.36, 7.0], [-14.71, 1.12, 7.0], [-19.236, 4.48, 7.0], [-18.105, 2.24, 7.0]]}, "structure_after_dft": {"cell_A": [[0.0, 5.6, 0.0], [-22.631, 0.0, 0.0], [0.0, 0.0, 26.666]], "symbols": ["W", "S", "Se", "W", "S", "Se", "W", "S", "Se", "W", "S", "Se", "W", "S", "Se", "W", "S", "Se", "W", "S", "Se", "W", "S", "Se", "W", "S", "Se", "W", "S", "Se", "W", "S", "Se", "W", "S", "Se", "W", "S", "Se", "W", "S", "Se", "Cu", "Cu", "Cu", "Cu", "Cu", "Cu", "Cu", "Cu", "Cu", "Cu", "Cu", "Cu", "Cu", "Cu", "Cu", "Cu", "Cu", "Cu", "Cu", "Cu", "Cu", "Cu", "Cu", "Cu", "Cu", "Cu", "Cu", "Cu", "Cu", "Cu", "Cu", "Cu", "Cu", "Cu", "Cu", "Cu", "Cu", "Cu", "Cu", "Cu", "Cu", "Cu", "Cu", "Cu", "Cu", "Cu", "Cu", "Cu", "Cu", "Cu", "Cu", "Cu", "Cu", "Cu", "Cu", "Cu", "Cu", "Cu", "Cu", "Cu", "Cu", "Cu", "Cu", "Cu", "Cu", "Cu", "Cu", "Cu", "Cu", "Cu", "Cu", "Cu", "Cu", "Cu", "Cu", "Cu", "Cu", "Cu", "Cu", "Cu", "Cu", "Cu", "Cu", "Cu", "Cu", "Cu", "Cu", "Cu", "Cu", "Cu", "Cu", "Cu", "Cu", "Cu", "Cu", "Cu", "Cu", "Cu", "Cu", "Cu"], "positions_A": [[-41.532, 5.619, 17.93], [-41.503, 7.484, 16.375], [-41.552, 7.487, 19.624], [-43.153, 8.401, 17.904], [-43.114, 10.254, 16.342], [-43.181, 10.269, 19.597], [-38.294, 5.625, 17.976], [-38.254, 7.492, 16.41], [-38.331, 7.488, 19.681], [-39.907, 8.428, 17.945], [-39.883, 10.322, 16.395], [-39.94, 10.29, 19.651], [-35.087, 5.607, 18.001], [-35.09, 7.483, 16.449], [-35.089, 7.473, 19.705], [-36.694, 8.415, 18.001], [-36.67, 10.269, 16.441], [-36.708, 10.284, 19.701], [-31.883, 5.573, 18.001], [-31.881, 7.42, 16.438], [-31.874, 7.441, 19.705], [-33.479, 8.393, 17.994], [-33.485, 10.273, 16.435], [-33.487, 10.253, 19.709], [-28.664, 5.554, 17.954], [-28.704, 7.434, 16.41], [-28.635, 7.42, 19.662], [-30.279, 8.361, 17.988], [-30.306, 10.218, 16.436], [-30.249, 10.233, 19.688], [-25.429, 5.55, 17.914], [-25.458, 7.393, 16.361], [-25.394, 7.423, 19.608], [-27.048, 8.347, 17.934], [-27.07, 10.202, 16.379], [-27.021, 10.216, 19.637], [-22.155, 5.583, 17.873], [-22.15, 7.472, 16.33], [-22.166, 7.447, 19.575], [-23.8, 8.368, 17.884], [-23.828, 10.24, 16.337], [-23.77, 10.236, 19.58], [-2.212, 4.485, 14.09], [-1.11, 2.222, 14.057], [-0.001, -0.008, 14.059], [-4.5, 3.424, 14.088], [-3.368, 1.173, 14.103], [-7.897, 4.495, 14.132], [-6.722, 2.222, 14.121], [-5.621, 0.006, 14.059], [-10.183, 3.378, 14.067], [-9.051, 1.18, 14.13], [-13.623, 4.493, 14.136], [-12.457, 2.202, 14.138], [-11.292, -0.037, 14.106], [-15.859, 3.335, 14.059], [-14.76, 1.137, 14.094], [-19.292, 4.472, 14.088], [-18.155, 2.208, 14.116], [-17.01, 5.538, 14.115], [-21.513, 3.352, 14.059], [-20.38, 1.122, 14.037], [-1.697, 0.56, 12.332], [-0.566, 3.92, 12.332], [-22.065, 1.68, 12.332], [-3.96, 5.04, 12.332], [-2.829, 2.8, 12.332], [-7.355, 0.56, 12.332], [-6.224, 3.92, 12.332], [-5.092, 1.68, 12.332], [-9.618, 5.04, 12.332], [-8.487, 2.8, 12.332], [-13.013, 0.56, 12.332], [-11.881, 3.92, 12.332], [-10.75, 1.68, 12.332], [-15.276, 5.04, 12.332], [-14.144, 2.8, 12.332], [-18.67, 0.56, 12.332], [-17.539, 3.92, 12.332], [-16.407, 1.68, 12.332], [-20.934, 5.04, 12.332], [-19.802, 2.8, 12.332], [-1.132, 2.24, 10.53], [-22.631, 0.0, 10.53], [-21.499, 3.36, 10.53], [-3.395, 1.12, 10.53], [-2.263, 4.48, 10.53], [-6.789, 2.24, 10.53], [-5.658, 0.0, 10.53], [-4.526, 3.36, 10.53], [-9.052, 1.12, 10.53], [-7.921, 4.48, 10.53], [-12.447, 2.24, 10.53], [-11.316, 0.0, 10.53], [-10.184, 3.36, 10.53], [-14.71, 1.12, 10.53], [-13.579, 4.48, 10.53], [-18.105, 2.24, 10.53], [-16.973, 0.0, 10.53], [-15.842, 3.36, 10.53], [-20.368, 1.12, 10.53], [-19.236, 4.48, 10.53], [-0.566, 3.92, 8.736], [-22.065, 1.68, 8.736], [-20.934, 5.04, 8.736], [-2.829, 2.8, 8.736], [-1.697, 0.56, 8.736], [-6.224, 3.92, 8.736], [-5.092, 1.68, 8.736], [-3.96, 5.04, 8.736], [-8.487, 2.8, 8.736], [-7.355, 0.56, 8.736], [-11.881, 3.92, 8.736], [-10.75, 1.68, 8.736], [-9.618, 5.04, 8.736], [-14.144, 2.8, 8.736], [-13.013, 0.56, 8.736], [-17.539, 3.92, 8.736], [-16.407, 1.68, 8.736], [-15.276, 5.04, 8.736], [-19.802, 2.8, 8.736], [-18.67, 0.56, 8.736], [0.0, 0.0, 7.004], [-21.499, 3.36, 7.004], [-20.368, 1.12, 7.004], [-2.263, 4.48, 7.004], [-1.132, 2.24, 7.004], [-5.658, 0.0, 7.004], [-4.526, 3.36, 7.004], [-3.395, 1.12, 7.004], [-7.921, 4.48, 7.004], [-6.789, 2.24, 7.004], [-11.316, 0.0, 7.004], [-10.184, 3.36, 7.004], [-9.052, 1.12, 7.004], [-13.579, 4.48, 7.004], [-12.447, 2.24, 7.004], [-16.973, 0.0, 7.004], [-15.842, 3.36, 7.004], [-14.71, 1.12, 7.004], [-19.236, 4.48, 7.004], [-18.105, 2.24, 7.004]]}}, {"contact_thickness": "6 planes", "contact_strains": [0.0049, -0.0054], "area_A2": 126.73, "weight": 0.5, "values": {"electron_barrier_eV": 0.487, "hole_barrier_eV": 1.443, "work_function_of_slab_underside_eV": 4.702, "vacuum_level_change_on_adding_sheet_eV": -0.846, "rigid_work_of_separation_J_per_m2": 0.93, "spacing_between_outer_planes_A": 2.304}, "largest_force_eV_per_A": 0.004, "structure_from_learned_potential": {"cell_A": [[0.0, 5.6, 0.0], [-22.631, 0.0, 0.0], [0.0, 0.0, 28.465]], "symbols": ["W", "S", "Se", "W", "S", "Se", "W", "S", "Se", "W", "S", "Se", "W", "S", "Se", "W", "S", "Se", "W", "S", "Se", "W", "S", "Se", "W", "S", "Se", "W", "S", "Se", "W", "S", "Se", "W", "S", "Se", "W", "S", "Se", "W", "S", "Se", "Cu", "Cu", "Cu", "Cu", "Cu", "Cu", "Cu", "Cu", "Cu", "Cu", "Cu", "Cu", "Cu", "Cu", "Cu", "Cu", "Cu", "Cu", "Cu", "Cu", "Cu", "Cu", "Cu", "Cu", "Cu", "Cu", "Cu", "Cu", "Cu", "Cu", "Cu", "Cu", "Cu", "Cu", "Cu", "Cu", "Cu", "Cu", "Cu", "Cu", "Cu", "Cu", "Cu", "Cu", "Cu", "Cu", "Cu", "Cu", "Cu", "Cu", "Cu", "Cu", "Cu", "Cu", "Cu", "Cu", "Cu", "Cu", "Cu", "Cu", "Cu", "Cu", "Cu", "Cu", "Cu", "Cu", "Cu", "Cu", "Cu", "Cu", "Cu", "Cu", "Cu", "Cu", "Cu", "Cu", "Cu", "Cu", "Cu", "Cu", "Cu", "Cu", "Cu", "Cu", "Cu", "Cu", "Cu", "Cu", "Cu", "Cu", "Cu", "Cu", "Cu", "Cu", "Cu", "Cu", "Cu", "Cu", "Cu", "Cu", "Cu", "Cu", "Cu", "Cu", "Cu", "Cu", "Cu", "Cu", "Cu", "Cu", "Cu", "Cu", "Cu", "Cu", "Cu", "Cu", "Cu", "Cu", "Cu", "Cu"], "positions_A": [[-28.267, 3.38, 19.767], [-28.267, 5.252, 18.219], [-28.27, 5.246, 21.464], [-29.877, 6.187, 19.765], [-29.857, 8.047, 18.213], [-29.889, 8.057, 21.456], [-25.059, 3.352, 19.765], [-25.058, 5.211, 18.21], [-25.05, 5.222, 21.459], [-26.663, 6.172, 19.765], [-26.659, 8.045, 18.204], [-26.662, 8.032, 21.465], [-21.833, 3.336, 19.734], [-21.863, 5.208, 18.188], [-21.813, 5.203, 21.43], [-23.448, 6.144, 19.756], [-23.47, 8.002, 18.21], [-23.43, 8.012, 21.449], [-18.6, 3.333, 19.698], [-18.622, 5.184, 18.151], [-18.574, 5.207, 21.384], [-20.219, 6.135, 19.715], [-20.239, 7.99, 18.168], [-20.197, 8.0, 21.412], [-15.339, 3.362, 19.664], [-15.336, 5.247, 18.133], [-15.345, 5.225, 21.361], [-16.972, 6.155, 19.674], [-16.997, 8.022, 18.127], [-16.953, 8.015, 21.367], [-12.089, 3.388, 19.705], [-12.07, 5.254, 18.157], [-12.103, 5.256, 21.393], [-13.713, 6.178, 19.689], [-13.68, 8.032, 18.139], [-13.728, 8.044, 21.377], [-8.854, 3.4, 19.744], [-8.814, 5.268, 18.187], [-8.879, 5.262, 21.44], [-10.465, 6.198, 19.716], [-10.443, 8.085, 18.175], [-10.489, 8.058, 21.414], [-2.25, 4.529, 15.924], [-1.113, 2.252, 15.923], [0.06, -0.005, 15.918], [-4.503, 3.332, 15.91], [-3.397, 1.13, 15.88], [-7.973, 4.486, 15.903], [-6.817, 2.252, 15.925], [-5.669, -0.03, 15.925], [-10.224, 3.296, 15.914], [-9.067, 1.093, 15.875], [-13.58, 4.484, 15.857], [-12.504, 2.232, 15.896], [-11.349, -0.026, 15.913], [-15.837, 3.35, 15.876], [-14.724, 1.104, 15.874], [-19.212, 4.526, 15.907], [-18.057, 2.253, 15.896], [-16.963, 5.589, 15.871], [-21.47, 3.368, 15.871], [-20.337, 1.174, 15.891], [-1.697, 0.56, 14.139], [-0.566, 3.92, 14.139], [-22.065, 1.68, 14.139], [-3.96, 5.04, 14.139], [-2.829, 2.8, 14.139], [-7.355, 0.56, 14.139], [-6.224, 3.92, 14.139], [-5.092, 1.68, 14.139], [-9.618, 5.04, 14.139], [-8.487, 2.8, 14.139], [-13.013, 0.56, 14.139], [-11.881, 3.92, 14.139], [-10.75, 1.68, 14.139], [-15.276, 5.04, 14.139], [-14.144, 2.8, 14.139], [-18.67, 0.56, 14.139], [-17.539, 3.92, 14.139], [-16.407, 1.68, 14.139], [-20.934, 5.04, 14.139], [-19.802, 2.8, 14.139], [-1.132, 2.24, 12.342], [-22.631, 0.0, 12.342], [-21.499, 3.36, 12.342], [-3.395, 1.12, 12.342], [-2.263, 4.48, 12.342], [-6.789, 2.24, 12.342], [-5.658, 0.0, 12.342], [-4.526, 3.36, 12.342], [-9.052, 1.12, 12.342], [-7.921, 4.48, 12.342], [-12.447, 2.24, 12.342], [-11.316, 0.0, 12.342], [-10.184, 3.36, 12.342], [-14.71, 1.12, 12.342], [-13.579, 4.48, 12.342], [-18.105, 2.24, 12.342], [-16.973, 0.0, 12.342], [-15.842, 3.36, 12.342], [-20.368, 1.12, 12.342], [-19.236, 4.48, 12.342], [-0.566, 3.92, 10.546], [-22.065, 1.68, 10.546], [-20.934, 5.04, 10.546], [-2.829, 2.8, 10.546], [-1.697, 0.56, 10.546], [-6.224, 3.92, 10.546], [-5.092, 1.68, 10.546], [-3.96, 5.04, 10.546], [-8.487, 2.8, 10.546], [-7.355, 0.56, 10.546], [-11.881, 3.92, 10.546], [-10.75, 1.68, 10.546], [-9.618, 5.04, 10.546], [-14.144, 2.8, 10.546], [-13.013, 0.56, 10.546], [-17.539, 3.92, 10.546], [-16.407, 1.68, 10.546], [-15.276, 5.04, 10.546], [-19.802, 2.8, 10.546], [-18.67, 0.56, 10.546], [0.0, 0.0, 8.74], [-21.499, 3.36, 8.74], [-20.368, 1.12, 8.74], [-2.263, 4.48, 8.74], [-1.132, 2.24, 8.74], [-5.658, 0.0, 8.74], [-4.526, 3.36, 8.74], [-3.395, 1.12, 8.74], [-7.921, 4.48, 8.74], [-6.789, 2.24, 8.74], [-11.316, 0.0, 8.74], [-10.184, 3.36, 8.74], [-9.052, 1.12, 8.74], [-13.579, 4.48, 8.74], [-12.447, 2.24, 8.74], [-16.973, 0.0, 8.74], [-15.842, 3.36, 8.74], [-14.71, 1.12, 8.74], [-19.236, 4.48, 8.74], [-18.105, 2.24, 8.74], [-22.065, 1.68, 7.0], [-20.934, 5.04, 7.0], [-19.802, 2.8, 7.0], [-1.697, 0.56, 7.0], [-0.566, 3.92, 7.0], [-5.092, 1.68, 7.0], [-3.96, 5.04, 7.0], [-2.829, 2.8, 7.0], [-7.355, 0.56, 7.0], [-6.224, 3.92, 7.0], [-10.75, 1.68, 7.0], [-9.618, 5.04, 7.0], [-8.487, 2.8, 7.0], [-13.013, 0.56, 7.0], [-11.881, 3.92, 7.0], [-16.407, 1.68, 7.0], [-15.276, 5.04, 7.0], [-14.144, 2.8, 7.0], [-18.67, 0.56, 7.0], [-17.539, 3.92, 7.0]]}, "structure_after_dft": {"cell_A": [[0.0, 5.6, 0.0], [-22.631, 0.0, 0.0], [0.0, 0.0, 28.465]], "symbols": ["W", "S", "Se", "W", "S", "Se", "W", "S", "Se", "W", "S", "Se", "W", "S", "Se", "W", "S", "Se", "W", "S", "Se", "W", "S", "Se", "W", "S", "Se", "W", "S", "Se", "W", "S", "Se", "W", "S", "Se", "W", "S", "Se", "W", "S", "Se", "Cu", "Cu", "Cu", "Cu", "Cu", "Cu", "Cu", "Cu", "Cu", "Cu", "Cu", "Cu", "Cu", "Cu", "Cu", "Cu", "Cu", "Cu", "Cu", "Cu", "Cu", "Cu", "Cu", "Cu", "Cu", "Cu", "Cu", "Cu", "Cu", "Cu", "Cu", "Cu", "Cu", "Cu", "Cu", "Cu", "Cu", "Cu", "Cu", "Cu", "Cu", "Cu", "Cu", "Cu", "Cu", "Cu", "Cu", "Cu", "Cu", "Cu", "Cu", "Cu", "Cu", "Cu", "Cu", "Cu", "Cu", "Cu", "Cu", "Cu", "Cu", "Cu", "Cu", "Cu", "Cu", "Cu", "Cu", "Cu", "Cu", "Cu", "Cu", "Cu", "Cu", "Cu", "Cu", "Cu", "Cu", "Cu", "Cu", "Cu", "Cu", "Cu", "Cu", "Cu", "Cu", "Cu", "Cu", "Cu", "Cu", "Cu", "Cu", "Cu", "Cu", "Cu", "Cu", "Cu", "Cu", "Cu", "Cu", "Cu", "Cu", "Cu", "Cu", "Cu", "Cu", "Cu", "Cu", "Cu", "Cu", "Cu", "Cu", "Cu", "Cu", "Cu", "Cu", "Cu", "Cu", "Cu", "Cu", "Cu"], "positions_A": [[-28.265, 3.387, 19.801], [-28.27, 5.262, 18.249], [-28.265, 5.252, 21.505], [-29.871, 6.196, 19.803], [-29.849, 8.05, 18.242], [-29.884, 8.065, 21.502], [-25.06, 3.351, 19.798], [-25.063, 5.198, 18.235], [-25.049, 5.22, 21.5], [-26.657, 6.172, 19.793], [-26.667, 8.051, 18.234], [-26.662, 8.032, 21.506], [-21.84, 3.333, 19.745], [-21.884, 5.212, 18.2], [-21.809, 5.199, 21.452], [-23.456, 6.14, 19.782], [-23.487, 7.995, 18.229], [-23.424, 8.011, 21.48], [-18.6, 3.332, 19.703], [-18.63, 5.176, 18.148], [-18.568, 5.204, 21.395], [-20.222, 6.126, 19.723], [-20.248, 7.982, 18.168], [-20.194, 7.996, 21.424], [-15.326, 3.367, 19.67], [-15.315, 5.26, 18.126], [-15.342, 5.232, 21.369], [-16.972, 6.152, 19.675], [-16.995, 8.026, 18.126], [-16.946, 8.019, 21.37], [-12.074, 3.404, 19.734], [-12.043, 5.27, 18.178], [-12.097, 5.272, 21.427], [-13.693, 6.187, 19.705], [-13.65, 8.041, 18.143], [-13.726, 8.055, 21.397], [-8.84, 3.407, 19.779], [-8.802, 5.274, 18.213], [-8.874, 5.27, 21.484], [-10.45, 6.212, 19.75], [-10.427, 8.105, 18.199], [-10.484, 8.073, 21.454], [-2.26, 4.542, 15.925], [-1.107, 2.258, 15.926], [0.067, -0.016, 15.914], [-4.5, 3.325, 15.903], [-3.392, 1.139, 15.862], [-7.967, 4.498, 15.89], [-6.83, 2.255, 15.933], [-5.663, -0.036, 15.935], [-10.218, 3.298, 15.914], [-9.068, 1.095, 15.856], [-13.592, 4.48, 15.831], [-12.503, 2.233, 15.886], [-11.364, -0.031, 15.914], [-15.846, 3.347, 15.86], [-14.725, 1.106, 15.856], [-19.212, 4.532, 15.895], [-18.06, 2.246, 15.879], [-16.957, 5.581, 15.851], [-21.463, 3.366, 15.853], [-20.344, 1.182, 15.881], [-1.697, 0.56, 14.125], [-0.566, 3.92, 14.125], [-22.065, 1.68, 14.125], [-3.96, 5.04, 14.125], [-2.829, 2.8, 14.125], [-7.355, 0.56, 14.125], [-6.224, 3.92, 14.125], [-5.092, 1.68, 14.125], [-9.618, 5.04, 14.125], [-8.487, 2.8, 14.125], [-13.013, 0.56, 14.125], [-11.881, 3.92, 14.125], [-10.75, 1.68, 14.125], [-15.276, 5.04, 14.125], [-14.144, 2.8, 14.125], [-18.67, 0.56, 14.125], [-17.539, 3.92, 14.125], [-16.407, 1.68, 14.125], [-20.934, 5.04, 14.125], [-19.802, 2.8, 14.125], [-1.132, 2.24, 12.327], [-22.631, 0.0, 12.327], [-21.499, 3.36, 12.327], [-3.395, 1.12, 12.327], [-2.263, 4.48, 12.327], [-6.789, 2.24, 12.327], [-5.658, 0.0, 12.327], [-4.526, 3.36, 12.327], [-9.052, 1.12, 12.327], [-7.921, 4.48, 12.327], [-12.447, 2.24, 12.327], [-11.316, 0.0, 12.327], [-10.184, 3.36, 12.327], [-14.71, 1.12, 12.327], [-13.579, 4.48, 12.327], [-18.105, 2.24, 12.327], [-16.973, 0.0, 12.327], [-15.842, 3.36, 12.327], [-20.368, 1.12, 12.327], [-19.236, 4.48, 12.327], [-0.566, 3.92, 10.537], [-22.065, 1.68, 10.537], [-20.934, 5.04, 10.537], [-2.829, 2.8, 10.537], [-1.697, 0.56, 10.537], [-6.224, 3.92, 10.537], [-5.092, 1.68, 10.537], [-3.96, 5.04, 10.537], [-8.487, 2.8, 10.537], [-7.355, 0.56, 10.537], [-11.881, 3.92, 10.537], [-10.75, 1.68, 10.537], [-9.618, 5.04, 10.537], [-14.144, 2.8, 10.537], [-13.013, 0.56, 10.537], [-17.539, 3.92, 10.537], [-16.407, 1.68, 10.537], [-15.276, 5.04, 10.537], [-19.802, 2.8, 10.537], [-18.67, 0.56, 10.537], [0.0, 0.0, 8.746], [-21.499, 3.36, 8.746], [-20.368, 1.12, 8.746], [-2.263, 4.48, 8.746], [-1.132, 2.24, 8.746], [-5.658, 0.0, 8.746], [-4.526, 3.36, 8.746], [-3.395, 1.12, 8.746], [-7.921, 4.48, 8.746], [-6.789, 2.24, 8.746], [-11.316, 0.0, 8.746], [-10.184, 3.36, 8.746], [-9.052, 1.12, 8.746], [-13.579, 4.48, 8.746], [-12.447, 2.24, 8.746], [-16.973, 0.0, 8.746], [-15.842, 3.36, 8.746], [-14.71, 1.12, 8.746], [-19.236, 4.48, 8.746], [-18.105, 2.24, 8.746], [-22.065, 1.68, 7.009], [-20.934, 5.04, 7.009], [-19.802, 2.8, 7.009], [-1.697, 0.56, 7.009], [-0.566, 3.92, 7.009], [-5.092, 1.68, 7.009], [-3.96, 5.04, 7.009], [-2.829, 2.8, 7.009], [-7.355, 0.56, 7.009], [-6.224, 3.92, 7.009], [-10.75, 1.68, 7.009], [-9.618, 5.04, 7.009], [-8.487, 2.8, 7.009], [-13.013, 0.56, 7.009], [-11.881, 3.92, 7.009], [-16.407, 1.68, 7.009], [-15.276, 5.04, 7.009], [-14.144, 2.8, 7.009], [-18.67, 0.56, 7.009], [-17.539, 3.92, 7.009]]}}], "notes_on_the_results": {"notes": ["the sheet is polar, so its ionisation energy and affinity are those of the side that faces the contact; on the free sheet's far side the vacuum level differs from that side's by −0.71 eV, in r²SCAN", "some of the sheet's atoms lie about a bond's length from the contact's, so mixed states may lie in its gap"]}, "run_times": ["starting structure from the learned potential PET-MAD, 2 runs (142 to 162 atoms): 96 to 101 s each on 16 vCPUs (AMD EPYC).", "r²SCAN+rVV10 relaxation in our DFT code, 2 runs (142 to 162 atoms): 900 to 2,161 s each on 60 vCPUs (AMD EPYC, Intel Xeon).", "r²SCAN+rVV10 single point in our DFT code, 2 runs (142 to 162 atoms): 395 to 485 s each on 60 vCPUs (Intel Xeon).", "r²SCAN+rVV10 single points on the whole and its two parts in our DFT code, 2 runs (142 to 162 atoms): 343 to 1,102 s each on 60 vCPUs (AMD EPYC, Intel Xeon)."]}